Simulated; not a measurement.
{"formula": "K2Bi8Se13", "space_group": "C2/m", "property": "orbital make-up of the electronic states", "method": {"name": "r²SCAN+rVV10, with Löwdin's projections of the states", "program": "our DFT code", "known_error": "In our tests on 61 crystals, our DFT code and VASP agreed within 0.05 eV on a centre and 1 point on a share nine times in ten, but another choice of orbitals often changes a share by 10 to 60% of itself, and typically moves a centre by 0.1 eV, or by 0.3 for an early metal's d and 0.7 for a metal's p."}, "notes": ["Our DFT code projects the states on free atoms' orbitals, made orthogonal by Löwdin's method, and our own script averages over energy, so counts and shares are approximate.", "A shell's centre is the mean energy of the middle 80% of its filled states, over all its element's atoms, and its marks are the means around their 10% and 90% points. Its count includes its share of the bonds, so a formally empty shell has one too.", "Energies are from the valence-band top, and states are counted down to −17 eV. A shell may have gaps between its marks, so its centre is a mean and needn't be a level. Weight in a distant band can pull a mark far out, and the centre too.", "The shares of the highest filled and the lowest empty state are means over any states that are degenerate with them. Those within 0.3 eV can differ, since a flatter band nearby can outweigh that state.", "The rest of the states lies in shells that aren't named, such as most elements' outer s, or in no orbital, as between the atoms. Most metals' empty p shells aren't projected on, so their neighbours' counts and shares take in part of that weight.", "These states are calculated without spin–orbit coupling, which would split Bi 6p and Se 4p, and could mix or swap the make-up of the band edges.", "The remaining notes are on the crystal's structure and ground state.", "Without spin–orbit coupling, the gap in r²SCAN+rVV10 of a compound of Pb, Bi or Po can be far wider than the real one, as it is in PbTe and Bi₂Te₃.", "With spin–orbit coupling a gap in r²SCAN+rVV10 is usually too narrow, so it needn't be nearer the real one than the gap without."], "caution": "The crystal's structure or ground state is in some doubt; see the notes after the results.", "structure": {"cell": {"a": 27.205, "b": 4.165, "c": 12.14, "beta": 91.83}, "sites": [["K", "4i", 0.4135, 0, 0.4488], ["Bi", "4i", 0.0751, 0, 0.2057], ["Bi", "4i", 0.1888, 0, 0.9532], ["Bi", "4i", 0.2813, 0, 0.6329], ["Bi", "4i", 0.4411, 0, 0.121], ["Se", "2a", 0, 0, 0], ["Se", "4i", 0.111, 0, 0.7706], ["Se", "4i", 0.1405, 0, 0.3827], ["Se", "4i", 0.2544, 0, 0.1431], ["Se", "4i", 0.2915, 0, 0.4114], ["Se", "4i", 0.3703, 0, 0.929], ["Se", "4i", 0.4819, 0, 0.6975]], "relaxed_in": "r²SCAN+rVV10", "starting_structure": "a calculated one from the Materials Project"}, "values": {"filled_shells": {"K 3p": {"electrons_per_atom": 6.0, "centre_eV": -13.5, "lower_mark_eV": -13.6, "upper_mark_eV": -13.2}, "Bi 6s": {"electrons_per_atom": 2.0, "centre_eV": -10.06, "lower_mark_eV": -13.3, "upper_mark_eV": -3.6}, "Bi 6p": {"electrons_per_atom": 2.3, "centre_eV": null, "lower_mark_eV": null, "upper_mark_eV": -1.6}, "Se 4p": {"electrons_per_atom": 4.6, "centre_eV": -1.92, "lower_mark_eV": -4.5, "upper_mark_eV": -0.4}}, "shares_within_0.3_eV_of_the_valence_band_top_percent": {"Se 4p": 84, "Bi 6s": 10, "Bi 6p": 3, "the rest": 2}, "shares_within_0.3_eV_of_the_conduction_band_bottom_percent": {"Bi 6p": 68, "Se 4p": 11, "Bi 6s": 1, "the rest": 19}, "shares_of_the_highest_filled_state_percent": {"Se 4p": 83, "Bi 6s": 11, "Bi 6p": 3, "the rest": 3}, "shares_of_the_lowest_empty_state_percent": {"Bi 6p": 73, "Se 4p": 4, "Bi 6s": 1, "the rest": 22}}, "ground_state": {"method": "r²SCAN+rVV10", "program": "our DFT code", "energy_above_hull_meV_per_atom": 0, "magnetic_order": "none"}, "notes_on_the_results": {"notes": ["Part of Bi 6p lies far down, among the s bands, which pull its lower mark down to −10.5 eV, and can pull its centre too, which comes out at −3.61 eV, so neither is given as a value.", "The highest energy at which K 3p holds most of the states is −13.39 eV, with no empty range between that and the next filled states.", "The remaining notes are on the crystal's structure and ground state.", "Learned potentials relaxed some other structures of this formula and put them higher, and DFT didn't calculate them, so one may still be lower.", "The ground state's band edges weren't searched for again with spin–orbit coupling, so its gap with that may be too wide."]}, "run_times": {"this_property": ["Our DFT code, r²SCAN+rVV10 single point with density of states (23 atoms, 108 k-points, 980-point k-mesh for the density of states): 16 min on 16 vCPUs (AMD EPYC)."]}}